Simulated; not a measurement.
{"formula": "ZrCoGe3", "space_group": "Cmmm", "property": "Bader charges", "method": {"name": "r²SCAN, with Bader's analysis of the density", "program": "our DFT code", "known_error": "In our tests on over 100 crystals, our DFT code's and VASP's mean charges of an element differed by 0.01 e in the median, and by about 0.3 e at most, in perchlorates, where our DFT code's match a calculation with all the electrons."}, "notes": ["Sites are numbered by element in the order of the structure's list, and are given only where an element's atoms differ by 0.05 e or more.", "A Bader charge is not an oxidation state: in a salt it's usually smaller, and in an alloy it also counts how the atoms share the space.", "Our own script averages the atoms' charges, and gives any maximum of the density on a bond between two like atoms of a non-metal or metalloid to those atoms.", "Electrons between the atoms, as in an electride, count as an atom's unless the density has a maximum there.", "The remaining notes are on the crystal's structure and ground state.", "r²SCAN puts the magnetic metals Cr, Fe and Co too low in energy beside many of their compounds, so one that has been made can seem unstable, most of all where that element is among its competing phases."], "caution": "The crystal's structure or ground state is in some doubt; see the notes after the results.", "structure": {"cell": {"a": 4.008, "b": 21.052, "c": 3.904}, "sites": [["Zr", "4i", 0, 0.1708, 0], ["Co", "4j", 0, 0.387, 0.5], ["Ge", "4i", 0, 0.4412, 0], ["Ge", "4j", 0, 0.0595, 0.5], ["Ge", "4j", 0, 0.283, 0.5]], "relaxed_in": "r²SCAN", "starting_structure": "a calculated one from the Alexandria database"}, "values": {"mean_charges_e": {"Zr": 1.59, "Co": -0.64, "Ge": -0.32}, "charges_of_unlike_sites_e": {"Ge1": -0.04, "Ge2": -0.1, "Ge3": -0.81}, "mean_basin_volumes_Å3": {"Zr": 15.1, "Co": 13.4, "Ge": 17.9}}, "ground_state": {"method": "r²SCAN", "program": "our DFT code", "energy_above_hull_meV_per_atom": 60, "magnetic_order": "none"}, "notes_on_the_results": {"notes": ["The remaining notes are on the crystal's structure and ground state.", "Another structure of this formula, one from Alexandria in space group Pbcm, lies 36 meV per atom below the crystal."]}, "run_times": {"this_property": ["Our DFT code, r²SCAN single point with Bader charges (10 atoms, 528 k-points): 28 s on 4 vCPUs (AMD EPYC)."]}}